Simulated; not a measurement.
{"formula": "TiSn3O8", "space_group": "Immm", "property": "point defect", "of": {"defect": "interstitial Ti"}, "method": {"name": "HSE06 supercell at one k-point, with the atoms relaxed from where r²SCAN left them after a search in PBEsol, and corrected for its size, with r²SCAN's changes of energy in a larger supercell of 252 atoms", "program": "VASP 6.6.1, with our DFT code for the band gap and the permittivities, and pydefect 0.10.1 for the correction", "known_error": "This sort of defect wasn't checked systematically, but donors' levels deeper than 0.1 eV were 0.3 eV from measured ones on average, and anion vacancies' 0.5 eV; those tests had no larger supercell and no relaxation in the hybrid."}, "notes": ["Charges from +4 to +2 were calculated, in a supercell of 96 atoms whose images lie 11.3 Å apart. There, at one mean-value k-point, away from Γ, VASP relaxed 19 defect structures with PBEsol, and then, with r²SCAN, the best at each charge that the defect held. A relaxation stops, often at its first step in the second functional, once it is predicted to gain under 4 meV more in the first or 8 meV in the second, and that gain is counted. One that runs out of steps may have up to 50 meV left. The size correction (after Kumagai and Oba) uses a static permittivity of 19 to 23 by axis.", "Where Ti has a partly filled d or f shell, its levels are less sure, since its starting structures and spins are r²SCAN's, and a hybrid too can misplace such a shell.", "Each charge's spin was chosen in PBEsol, at a k-point that splits degenerate levels, so a higher one may be the true one. Only its likeliest places were calculated, so a lower one may have been missed. Only the nearest neighbours are listed, so longer bonds may be left out.", "In such a compound of Ti, HSE06's gap may be too wide as well as too narrow, and the levels' depths err with it.", "The remaining notes are on the crystal's structure and ground state.", "The gap in r²SCAN is typically 20 to 30% too narrow, by our tests."], "caution": "Some of these results are doubtful; see the notes after them.", "values": {"host_band_gap_eV": 3.78, "stable_charges": null, "transition_levels": [{"charges": "+4/+3", "above_valence_band_eV": 2.29, "below_conduction_band_eV": 1.49}, {"charges": "+3/+2", "above_valence_band_eV": 3.34, "below_conduction_band_eV": 0.44}, {"charges": "+2/+1", "above_valence_band_eV": null, "below_conduction_band_eV": null}, {"charges": "+1/0", "above_valence_band_eV": null, "below_conduction_band_eV": null}], "capture_of_a_carrier": {"charge_before": 3, "captures": "hole", "zero_phonon_line_eV": 2.29, "relaxation_energy_eV": 1.19, "mean_phonon_energy_meV": 74, "huang_rhys_factor": 16.2, "classical_barrier_to_nonradiative_capture_eV": 0.26, "emission_peak_if_radiative_eV": 1.1, "emission_width_at_300_K_eV": 0.74}}, "structure": {"cell": {"a": 6.291, "b": 6.669, "c": 6.681}, "sites": [["Ti", "2a", 0, 0, 0], ["Sn", "2b", 0, 0.5, 0.5], ["Sn", "4f", 0.2492, 0.5, 0], ["O", "4g", 0, 0.2997, 0], ["O", "4h", 0, 0.1964, 0.5], ["O", "8m", 0.2392, 0, 0.1906]], "relaxed_in": "r²SCAN", "starting_structure": "an ordered model of a disordered alloy, made by putting other elements into a structure from the Materials Project or the Crystallography Open Database and relaxing it with the learned potential PET-OMat"}, "ground_state": {"method": "r²SCAN", "program": "our DFT code", "energy_above_hull_meV_per_atom": 28, "magnetic_order": "none"}, "notes_on_the_results": {"notes": ["VASP then relaxed the perfect cell and three of the defect's structures in HSE06, on the same lattice. The perfect cell's atoms moved by up to 0.01 Å, which gained 0.01 eV, and the defect's structures were given the same moves beforehand. The valence-band top is the perfect cell's highest level, moved by r²SCAN's step from its k-point to the true top. The gap of 3.78 eV is HSE06's by our DFT code on r²SCAN's structure, plus the 0.02 eV by which relaxing widened it at the cell's k-point. These values leave out spin–orbit coupling, which hardly changes the ground state's gap.", "With r²SCAN, VASP also relaxed the states that are stable or nearly so in a larger supercell, of 252 atoms whose images lie 14.8 Å apart, and corrected them likewise. That changed their energies by +0.07 eV at +4, −0.01 eV at +3 and −0.19 eV at +2. HSE06 wasn't run in that cell, and its energies at those charges are given the same changes. A still larger cell might move a level by up to as much again, either way.", "As the Fermi level rises through the gap, the defect's charge seems to go from +4 to +3, then +2, then +1, then 0. (+4/+3) lies 2.29 eV above the valence-band top and 1.49 eV below the conduction-band bottom. (+3/+2) lies 3.34 eV above the valence-band top and 0.44 eV below the conduction-band bottom. (+2/+1) isn't settled: at a charge of +1, its electron might trap itself in so polar a crystal, and no distortion that would trap it was calculated. (+1/0) isn't settled: at a charge of +1, its electron might trap itself in so polar a crystal, and no distortion that would trap it was calculated. It isn't known whether the defect can turn negative.", "Counting from the valence-band top, the study from r²SCAN's energies, in HSE06's gap of 3.76 eV on r²SCAN's structure, has (+4/+3) at 2.31 eV; (+3/+2) at 3.18 eV; (+2/+1) not settled; (+1/0) not settled. Not all of that study's levels are settled.", "At a charge of +4, it has 6 O at 1.85 to 1.99 Å. At a charge of +3, with one unpaired electron and 94% of the atoms' spin on two Ti, it has 6 O at 1.89 to 2.09 Å. At a charge of +2, it has 4 O at 1.82 to 2.00 Å, and one Sn atom has moved 0.8 Å away from it.", "The defect's own relaxation in HSE06 gained 0.05 eV at +4, 0.04 eV at +3 and 0.06 eV at +2.", "At a charge of +3 the defect can capture a hole from the valence-band top, which frees 2.29 eV. The atoms then move, by 2.0 amu^½ Å in mass-weighted distance, and give 1.19 eV to phonons, so the emission peaks at 1.10 eV. Of that relaxation, 0.46 eV is the correction for the cell's size, mostly for the ions' polarisation beyond it. The motion and its forces are only those within the cell. By the forces that set off that motion, the phonons' mean energy is 74 meV, and so the Huang–Rhys factor is 16. That makes the band 0.70 eV wide at half its height in the cold, and 0.74 eV at 300 K. The two states' parabolas cross 0.26 eV up, which is the classical barrier to capture without light. Any error in HSE06's gap passes into these energies. Stiff modes rule the phonons' mean energy, so the Huang–Rhys factor is a lower bound. In our one test, HSE06 put the emission of C in GaN 0.6 eV too low."]}, "run_times": {"this_property": ["Our DFT code, r²SCAN single point (12 atoms, 4×4×4 k-mesh): 6 s on 4 vCPUs (Intel Xeon Platinum 8375C).", "Our DFT code, HSE06 single point with band energies (12 atoms, 4×4×4 k-mesh, bands at 1 k-point): 25 s on 16 vCPUs (Intel Xeon).", "Our DFT code, r²SCAN single point with band energies (12 atoms, 5×5×5 k-mesh, bands at 4 k-points): 8 s on 4 vCPUs (Intel Xeon 6975P-C).", "Our DFT code, r²SCAN DFPT Γ-point phonons, permittivity and Born charges with their ground state (12 atoms, 108 k-points, further k-points of its own for the field's response): 29 s on 16 vCPUs (Intel Xeon).", "pydefect, finite-size charge corrections, 30 runs: 2 to 3 s each on 4 vCPUs, summing to 66 s.", "Its runs, timed or not, include those on the perfect crystal, and the semilocal search for the defect's structures."]}}